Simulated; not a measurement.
{"formula": "Ga2O3", "crystal": "α-Ga2O3", "space_group": "R-3c", "property": "how much a point defect lowers the lattice thermal conductivity", "of": {"defect": "Cr on Ga's site", "site": "12c (0, 0, 0.1448)", "charge": 0, "unpaired_electrons": 3, "guest's_distance_from_that_site_in_r²SCAN_Å": 0.09, "masses_amu": {"Cr": 52.0, "Ga": 69.7}, "1e20_per_cm3_as_percent_of_the_atoms": 0.097}, "series": ["Defects on Ga's site in α-Ga2O3, at a charge of 0, as scatterers of heat", "Cr on Ga's site in α-Ga2O3, at each charge, as a scatterer of heat", "Cr on Ga's site in different crystals, at a charge of 0, as a scatterer of heat"], "method": {"programs": "VASP 6.6.1 for the forces, phono3py 4.13 for three-phonon scattering and the Boltzmann equation, FourPhonon 1.3 for four-phonon scattering, and our own scripts for the sum over the three lowest branches, isotope scattering (by Tamura's formula), relaxations, force constants and T-matrix", "steps": ["The defect's spin and starting structure were taken from a separate search of ours in VASP, among several structures. By that search's energies in r²SCAN, set against HSE06's band edges, this is its stable charge for Fermi levels from 1.9 to 4.64 eV above the valence-band top, in a gap of 4.64 eV.", "It was relaxed in r²SCAN in supercells of 80 and 160 sites, and from r²SCAN's structure in HSE06 and in PBEsol in 80, each at that method's own lattice constants, with its spin held. Its distances and stretching constants are given for the large supercell in r²SCAN, and for the small one in the other two. ", "In each of those, force constants were calculated for the guest and its first neighbours, and for any far-moved or spin-bearing atoms and their neighbours, by moves of ±0.02 Å, with symmetry used for equivalent atoms. In r²SCAN's small supercell that was done for the nearest 11 atoms, out to about the second neighbours, and every method takes the outer ones' part from there. HSE06 and PBEsol take the change from the small supercell to the large one from r²SCAN. Further out, to about 8 Å, the change in the force constants comes from the defect's strain and the pure crystal's third-order constants.", "Each phonon's rate of scattering is the T-matrix's, which holds to all orders for one defect in an endless crystal (after Mingo and others, 2010). It's averaged over the defect's orientations, multiplied by the concentration, and added to the phonon's other rates. A rate that is given for a frequency is a weighted mean over the phonons within about 12% of it, each scaled to it as the fourth power (or within about 20% and as the square, for the pure crystal's). So near a sharp resonance it can be far from the rate at that very frequency. Mass and bonds interfere, so their separate parts don't add up to the whole. A resonance here is a frequency at which one scattering channel's phase shift rises through an odd multiple of π/2, where that channel scatters as strongly as it can. It may be sharp or very broad, and is counted only if the shift goes on by at least 0.1π before it falls back. The shifts are found with the crystal's spectrum smoothed over about 0.2% of its highest frequency, so a resonance that needs a sharper feature of that spectrum, such as a flat band's edge, isn't counted. In 200 tests on coarser grids of frequencies and wavevectors, 96% gave the same result within 3%. In the others the lowest resonance moved by up to 60%, or was found on only one grid.", "The pure crystal was relaxed in each method, at 0 K and with no thermal expansion. HSE06's was relaxed in r²SCAN with the hybrid's change in the forces and stress added, as found in a supercell of 80 atoms.", "Its harmonic force constants come from moving each atom by ±0.02 Å, in r²SCAN in a supercell of 160 atoms. HSE06's and PBEsol's are those, plus the method's own difference from r²SCAN in 80 atoms. Each supercell has one k-point, away from Γ, and a cutoff of 420 eV. The dipoles' long-range part has VASP's Born charges in PBEsol, and the electronic permittivity in r²SCAN from our DFT code. It's multiplied by 1.05 in HSE06 and 0.90 in PBEsol, as fitted to their distant force constants.", "Its third- and fourth-order constants were fitted to the forces in small, randomly shaken supercells, in r²SCAN and in PBEsol. HSE06 has no fit of its own. It takes r²SCAN's, with the third order multiplied by 0.96, the ratio of the two methods' cubic forces in one shaken supercell.", "The conductivity is the lattice's alone, with three-phonon, four-phonon and natural isotope scattering, and is a mean over directions unless one is named. Relaxation times were summed over a mesh of 2,535 wavevectors, except in the three lowest branches, which our own script summed over 6,000 distinct ones that crowd towards Γ. There the three- and four-phonon rates are interpolated, with the three-phonon ones near Γ calculated on meshes two and four times as fine. For longer waves than were calculated, both are taken to fall as the square of the frequency. What the full solution of the Boltzmann equation adds to the relaxation times' result was taken from a mesh of 441 wavevectors, and the tunnelling between branches was added."], "known_error": "This method missed our pass mark against measurements at 300 K. For 11 impurities that give few free carriers, r²SCAN's added thermal resistivity is typically off by a factor of 1.6, either way, where the mark was 1.5. The worst three are off by 2.5 to 3, and the conductivity itself typically by 22%. Of 21 pairs of their samples that differ clearly, 15 are in the right order. A twelfth impurity gave no result. No oxide is in that check. The change in the force constants is cut off beyond the nearest atoms, in every method alike. Against r²SCAN's own forces for a frozen sound wave, on ten dopants, that put the bonds' part of the scattering off by about 10% in the middle of the acoustic band, and by a typical factor of 1.5 (2.7 at worst) at the lowest frequencies tested, either way. Against published calculations of 12 defects, r²SCAN's added resistivity is within 40% for nine. For three shallow dopants it's about two to four times smaller than theirs, which we haven't explained."}, "results": {"r²SCAN": {"mean_conductivity_at_300_K_W_per_m_K": {"pure": 16.2, "1e17 per cm³": 16.2, "1e18 per cm³": 16.2, "1e19 per cm³": 16.2, "1e20 per cm³": 15.9, "1e21 per cm³": 13.9}, "defects_per_cm3_that_lower_it_by": {"a tenth": 6.5e+20, "half": "over 1e21"}, "with_1e20_defects_per_cm3": {"fall_at_300_K_percent": 1.9, "added_thermal_resistivity_at_300_K_m_K_per_kW": 1.2, "conductivity_at_300_K_with_part_of_the_scattering_W_per_m_K": {"the change of mass alone": 16.1, "the change of the bonds alone": 16.0}, "other_conductivities_W_per_m_K": {"across c, at 300 K": {"pure": 16.4, "with_defects": 16.1}, "along c, at 300 K": {"pure": 15.7, "with_defects": 15.4}, "at 200 K": {"pure": 28.0, "with_defects": 27.0}, "at 400 K": {"pure": 11.6, "with_defects": 11.4}, "at 600 K": {"pure": 7.45, "with_defects": 7.4}, "with boundaries that limit free paths to 20 nm, at 300 K": {"pure": 5.98, "with_defects": 5.84}, "with boundaries that limit free paths to 100 nm, at 300 K": {"pure": 9.24, "with_defects": 9.0}, "with boundaries that limit free paths to 1000 nm, at 300 K": {"pure": 13.1, "with_defects": 12.8}}, "below_which_half_of_the_heat_is_carried_by_relaxation_times_at_300_K": {"frequency_THz": {"pure": 2.6}, "free_path_nm": {"pure": 65}}, "mean_scattering_rates_of_phonons_at_300_K_per_ns": {"1.5 THz": {"by_the_defects": 0.13, "by_their_mass_alone": 0.016, "by_their_bonds_alone": 0.11, "in_the_pure_crystal": 40}, "2 THz": {"by_the_defects": 0.42, "by_their_mass_alone": 0.053, "by_their_bonds_alone": 0.36, "in_the_pure_crystal": 70}, "3 THz": {"by_the_defects": 2.3, "by_their_mass_alone": 0.35, "by_their_bonds_alone": 1.9, "in_the_pure_crystal": 180}, "4 THz": {"by_the_defects": 13, "by_their_mass_alone": 2.1, "by_their_bonds_alone": 11, "in_the_pure_crystal": 370}, "6 THz": {"by_the_defects": 31, "by_their_mass_alone": 6.9, "by_their_bonds_alone": 16, "in_the_pure_crystal": 420}, "8 THz": {"by_the_defects": 28, "by_their_mass_alone": 10, "by_their_bonds_alone": 12, "in_the_pure_crystal": 850}}}, "lowest_resonance": "none up to 8.6 THz, below which over 90% of the pure crystal's heat is carried", "the_guest's_neighbours": [{"to": "3 O", "distance_Å": 1.97, "stretching_constant_eV_per_Å2": 6.3}, {"to": "3 O", "distance_Å": 2.02, "stretching_constant_eV_per_Å2": 4.7}], "Ga's_neighbours_in_the_pure_crystal": [{"to": "3 O", "distance_Å": 1.93, "stretching_constant_eV_per_Å2": 6.8}, {"to": "3 O", "distance_Å": 2.07, "stretching_constant_eV_per_Å2": 1.5}], "principal_stiffnesses_against_moving_that_atom_alone_eV_per_Å2": {"Cr": [23.0, 24.9, 24.9], "Ga in the pure crystal": [15.2, 19.5, 19.5]}}, "HSE06": {"mean_conductivity_at_300_K_W_per_m_K": {"pure": 14.6, "1e17 per cm³": 14.6, "1e18 per cm³": 14.6, "1e19 per cm³": 14.5, "1e20 per cm³": 14.3, "1e21 per cm³": 12.6}, "defects_per_cm3_that_lower_it_by": {"a tenth": 6.6e+20, "half": "over 1e21"}, "with_1e20_defects_per_cm3": {"fall_at_300_K_percent": 1.9, "added_thermal_resistivity_at_300_K_m_K_per_kW": 1.3, "conductivity_at_300_K_with_part_of_the_scattering_W_per_m_K": {"the change of mass alone": 14.5, "the change of the bonds alone": 14.4}, "other_conductivities_W_per_m_K": {"across c, at 300 K": {"pure": 14.7, "with_defects": 14.4}, "along c, at 300 K": {"pure": 14.4, "with_defects": 14.1}, "at 200 K": {"pure": 24.8, "with_defects": 24.0}, "at 400 K": {"pure": 10.4, "with_defects": 10.3}, "at 600 K": {"pure": 6.83, "with_defects": 6.78}, "with boundaries that limit free paths to 20 nm, at 300 K": {"pure": 5.68, "with_defects": 5.55}, "with boundaries that limit free paths to 100 nm, at 300 K": {"pure": 8.57, "with_defects": 8.36}, "with boundaries that limit free paths to 1000 nm, at 300 K": {"pure": 11.9, "with_defects": 11.7}}, "below_which_half_of_the_heat_is_carried_by_relaxation_times_at_300_K": {"frequency_THz": {"pure": 2.6}, "free_path_nm": {"pure": 58}}, "mean_scattering_rates_of_phonons_at_300_K_per_ns": {"1.5 THz": {"by_the_defects": 0.16, "by_their_mass_alone": 0.016, "by_their_bonds_alone": 0.14, "in_the_pure_crystal": 47}, "2 THz": {"by_the_defects": 0.51, "by_their_mass_alone": 0.056, "by_their_bonds_alone": 0.45, "in_the_pure_crystal": 82}, "3 THz": {"by_the_defects": 2.8, "by_their_mass_alone": 0.38, "by_their_bonds_alone": 2.4, "in_the_pure_crystal": 220}, "4 THz": {"by_the_defects": 15, "by_their_mass_alone": 2.3, "by_their_bonds_alone": 12, "in_the_pure_crystal": 420}, "6 THz": {"by_the_defects": 33, "by_their_mass_alone": 7.0, "by_their_bonds_alone": 18, "in_the_pure_crystal": 470}, "8 THz": {"by_the_defects": 30, "by_their_mass_alone": 9.8, "by_their_bonds_alone": 15, "in_the_pure_crystal": 980}}}, "lowest_resonance": "none up to 8.7 THz, below which over 90% of the pure crystal's heat is carried", "the_guest's_neighbours": [{"to": "3 O", "distance_Å": 1.97, "stretching_constant_eV_per_Å2": 6.0}, {"to": "3 O", "distance_Å": 2.01, "stretching_constant_eV_per_Å2": 4.6}], "Ga's_neighbours_in_the_pure_crystal": [{"to": "3 O", "distance_Å": 1.92, "stretching_constant_eV_per_Å2": 6.3}, {"to": "3 O", "distance_Å": 2.08, "stretching_constant_eV_per_Å2": 1.1}], "principal_stiffnesses_against_moving_that_atom_alone_eV_per_Å2": {"Cr": [23.4, 25.2, 25.2], "Ga in the pure crystal": [14.7, 19.1, 19.1]}}, "PBEsol": {"mean_conductivity_at_300_K_W_per_m_K": {"pure": 15.1, "1e17 per cm³": 15.1, "1e18 per cm³": 15.1, "1e19 per cm³": 15.1, "1e20 per cm³": 14.8, "1e21 per cm³": 12.9}, "defects_per_cm3_that_lower_it_by": {"a tenth": 6.1e+20, "half": "over 1e21"}, "with_1e20_defects_per_cm3": {"fall_at_300_K_percent": 2.0, "added_thermal_resistivity_at_300_K_m_K_per_kW": 1.4, "conductivity_at_300_K_with_part_of_the_scattering_W_per_m_K": {"the change of mass alone": 15.0, "the change of the bonds alone": 14.9}, "other_conductivities_W_per_m_K": {"across c, at 300 K": {"pure": 15.4, "with_defects": 15.1}, "along c, at 300 K": {"pure": 14.4, "with_defects": 14.1}, "at 200 K": {"pure": 26.0, "with_defects": 25.1}, "at 400 K": {"pure": 10.8, "with_defects": 10.6}, "at 600 K": {"pure": 6.99, "with_defects": 6.93}, "with boundaries that limit free paths to 20 nm, at 300 K": {"pure": 5.72, "with_defects": 5.58}, "with boundaries that limit free paths to 100 nm, at 300 K": {"pure": 8.75, "with_defects": 8.51}, "with boundaries that limit free paths to 1000 nm, at 300 K": {"pure": 12.3, "with_defects": 12.0}}, "below_which_half_of_the_heat_is_carried_by_relaxation_times_at_300_K": {"frequency_THz": {"pure": 2.5}, "free_path_nm": {"pure": 62}}, "mean_scattering_rates_of_phonons_at_300_K_per_ns": {"1.5 THz": {"by_the_defects": 0.17, "by_their_mass_alone": 0.018, "by_their_bonds_alone": 0.15, "in_the_pure_crystal": 43}, "2 THz": {"by_the_defects": 0.54, "by_their_mass_alone": 0.062, "by_their_bonds_alone": 0.47, "in_the_pure_crystal": 75}, "3 THz": {"by_the_defects": 3.1, "by_their_mass_alone": 0.43, "by_their_bonds_alone": 2.6, "in_the_pure_crystal": 200}, "4 THz": {"by_the_defects": 14, "by_their_mass_alone": 2.9, "by_their_bonds_alone": 11, "in_the_pure_crystal": 380}, "6 THz": {"by_the_defects": 31, "by_their_mass_alone": 7.4, "by_their_bonds_alone": 15, "in_the_pure_crystal": 420}, "8 THz": {"by_the_defects": 29, "by_their_mass_alone": 10, "by_their_bonds_alone": 17, "in_the_pure_crystal": 940}}}, "lowest_resonance": "none up to 8.4 THz, below which over 90% of the pure crystal's heat is carried", "the_guest's_neighbours": [{"to": "3 O", "distance_Å": 1.96, "stretching_constant_eV_per_Å2": 5.9}, {"to": "3 O", "distance_Å": 2.01, "stretching_constant_eV_per_Å2": 4.5}], "Ga's_neighbours_in_the_pure_crystal": [{"to": "3 O", "distance_Å": 1.93, "stretching_constant_eV_per_Å2": 6.1}, {"to": "3 O", "distance_Å": 2.08, "stretching_constant_eV_per_Å2": 1.3}], "principal_stiffnesses_against_moving_that_atom_alone_eV_per_Å2": {"Cr": [21.7, 23.8, 23.8], "Ga in the pure crystal": [13.8, 18.0, 18.0]}}}, "agreement": "At 300 K, 1e20 of these defects per cm³ lower the mean conductivity by 1.9% in r²SCAN, 1.9% in HSE06 and 2% in PBEsol. So the methods agree closely on the added resistivity, whose largest value is 1.14 times the smallest. Beside that of the Ga that it replaces, the guest's mean stiffness is 35% higher in r²SCAN, 40% higher in HSE06 and 39% higher in PBEsol. In every method the change of the bonds alone scatters more than that of mass. None of them has a resonance in the range that was searched.", "structure": {"host": {"cell_in_Å": {"r²SCAN": {"a": 4.996, "c": 13.465}, "HSE06": {"a": 4.986, "c": 13.454}, "PBEsol": {"a": 5.004, "c": 13.452}}, "sites_in_r²SCAN": [["Ga", "12c", 0.0, 0.0, 0.1448], ["O", "18e", 0.3033, 0.0, 0.25]], "starting_structure": "a measured one from the Crystallography Open Database"}, "the_guest's_place_in_r²SCAN_as_fractions_of_the_cell": [0.0, 0.0, 0.152], "nearby_atoms_in_r²SCAN_in_Å_from_the_guest_with_x_along_a_and_y_in_the_plane_of_a_and_b": [["Cr", 0.0, 0.0, 0.0], ["O", 0.99, 1.44, -0.92], ["O", -1.74, 0.13, -0.92], ["O", 0.75, -1.57, -0.92], ["O", 1.52, 0.0, 1.33], ["O", -0.76, 1.31, 1.33], ["O", -0.76, -1.31, 1.33], ["Ga", 0.0, 0.0, 2.77], ["Ga", -2.5, 1.44, 0.49], ["Ga", 0.0, -2.89, 0.49], ["Ga", 2.5, 1.45, 0.49]]}, "notes": {"on all the methods": ["These values are for this defect alone, spread at random, with no clusters or precipitates. The higher concentrations may be far more than the crystal can dissolve.", "Scattering by the defect's spin, or by its hopping between equivalent distortions, is left out.", "Spin–orbit coupling is left out.", "In r²SCAN, the added resistivity at 1e20 per cm³ changes by 1.1% without the finest mesh of wavevectors, by relaxation times, and by 2.7% if the second neighbours' own force constants come from the strain alone.", "One of the pure crystal's shear moduli can be found from its long waves in two ways, which elasticity requires to agree. As speeds of sound, they differ by 13% in r²SCAN, probably from errors in the supercell's most distant force constants. ", "The pure crystal's own force constants and scattering rates were calculated once beforehand, in 842 core-hours, which the runs below leave out."]}, "run_times": ["r²SCAN relaxation in VASP, 2 runs (80 atoms): 642 to 1,616 s each on 16 vCPUs (AMD EPYC).", "r²SCAN force constants in VASP, 5 runs (80 atoms): 1,654 to 2,171 s each on 16 vCPUs (AMD EPYC, Intel Xeon).", "the change in the force constants, and the supercell's stability, 4 runs: 2 to 3 s each on 4 vCPUs (AMD EPYC).", "r²SCAN relaxation in VASP (160 atoms): 1,452 s on 32 vCPUs (Intel Xeon).", "r²SCAN force constants in VASP, 3 runs (160 atoms): 3,754 to 8,129 s each on 32 vCPUs (AMD EPYC).", "the T-matrix, and the Boltzmann equation in phono3py, 3 runs: 184 to 196 s each on 16 vCPUs (AMD EPYC, Intel Xeon).", "the scattering's phase shifts, for any resonances, 3 runs: 69 to 92 s each on 16 vCPUs (AMD EPYC, Intel Xeon).", "HSE06 relaxation in VASP (80 atoms): 2,602 s on 32 vCPUs (AMD EPYC).", "HSE06 single point, with the orbitals' phases, in VASP (80 atoms): 1,061 s on 32 vCPUs (AMD EPYC).", "HSE06 force constants in VASP, 3 runs (80 atoms): 4,685 to 6,436 s each on 32 vCPUs (AMD EPYC).", "PBEsol relaxation in VASP (80 atoms): 554 s on 16 vCPUs (Intel Xeon).", "PBEsol force constants in VASP (80 atoms): 3,303 s on 16 vCPUs (AMD EPYC)."]}